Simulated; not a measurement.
{"formula": "AgPb2Cl5", "space_group": "C2/c", "property": "Bader charges", "method": {"name": "r²SCAN+rVV10, with Bader's analysis of the density", "program": "our DFT code", "known_error": "In our tests on over 100 crystals, our DFT code's and VASP's mean charges of an element differed by 0.01 e in the median, and by about 0.3 e at most, in perchlorates, where our DFT code's match a calculation with all the electrons."}, "notes": ["A Bader charge is not an oxidation state: in a salt it's usually smaller, and in an alloy it also counts how the atoms share the space.", "Our own script averages the atoms' charges, and gives any maximum of the density on a bond between two like atoms of a non-metal or metalloid to those atoms.", "The values leave out spin–orbit coupling.", "The remaining notes are on the crystal's structure and ground state.", "r²SCAN+rVV10 puts Cu's and Ag's filled d levels too high, so such a compound's gap is typically 1 to 2 eV too narrow, and can close.", "With spin–orbit coupling a gap in r²SCAN+rVV10 is usually too narrow, so it needn't be nearer the real one than the gap without."], "structure": {"cell": {"a": 15.72, "b": 6.712, "c": 7.651, "beta": 96.13}, "sites": [["Ag", "4c", 0.25, 0.25, 0], ["Pb", "8f", 0.103, 0.2316, 0.5651], ["Cl", "4e", 0, 0.0764, 0.25], ["Cl", "8f", 0.0856, 0.3799, 0.9224], ["Cl", "8f", 0.222, 0.0881, 0.3177]], "relaxed_in": "r²SCAN+rVV10", "starting_structure": "a calculated one from the Open Quantum Materials Database"}, "values": {"mean_charges_e": {"Ag": 0.6, "Pb": 1.37, "Cl": -0.67}, "mean_basin_volumes_Å3": {"Ag": 18.6, "Pb": 22.9, "Cl": 27.3}}, "ground_state": {"method": "r²SCAN+rVV10", "program": "our DFT code", "energy_above_hull_meV_per_atom": 6, "magnetic_order": "none"}, "run_times": {"this_property": ["Our DFT code, r²SCAN+rVV10 single point with Bader charges (16 atoms, 100 k-points): 9 s on 16 vCPUs (AMD EPYC)."]}}